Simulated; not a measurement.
{"formula": "LaY2In2", "space_group": "Cmcm", "property": "Bader charges", "method": {"name": "r²SCAN, with Bader's analysis of the density", "program": "our DFT code", "known_error": "In our tests on over 100 crystals, our DFT code's and VASP's mean charges of an element differed by 0.01 e in the median, and by about 0.3 e at most, in perchlorates, where our DFT code's match a calculation with all the electrons."}, "notes": ["Sites are numbered by element in the order of the structure's list, and are given only where an element's atoms differ by 0.05 e or more.", "A Bader charge is not an oxidation state: in a salt it's usually smaller, and in an alloy it also counts how the atoms share the space.", "Our own script averages the atoms' charges, and gives any maximum of the density on a bond between two like atoms of a non-metal or metalloid to those atoms.", "Electrons between the atoms, as in an electride, count as an atom's unless the density has a maximum there."], "structure": {"cell": {"a": 3.855, "b": 28.154, "c": 5.474}, "sites": [["La", "4c", 0, 0.1441, 0.25], ["Y", "4c", 0, 0.7631, 0.25], ["Y", "4c", 0, 0.9488, 0.25], ["In", "4c", 0, 0.3531, 0.25], ["In", "4c", 0, 0.5428, 0.25]], "relaxed_in": "r²SCAN", "starting_structure": "a calculated one from the Alexandria database"}, "values": {"mean_charges_e": {"La": 1.05, "Y": 1.05, "In": -1.51}, "charges_of_unlike_sites_e": {"Y1": 0.65, "Y2": 1.45, "In1": -1.68, "In2": -1.33}, "mean_basin_volumes_Å3": {"La": 27.1, "Y": 22.8, "In": 37.2}, "electrons_outside_the_atoms_per_formula_unit": 0.14}, "ground_state": {"method": "r²SCAN", "program": "our DFT code", "energy_above_hull_meV_per_atom": 108, "magnetic_order": "none"}, "notes_on_the_results": {"notes": ["The density has maxima away from the nuclei, whose 0.14 electrons per formula unit belong to no atom."]}, "run_times": {"this_property": ["Our DFT code, r²SCAN single point with Bader charges (10 atoms, 405 k-points): 15 s on 16 vCPUs (AMD EPYC)."]}}